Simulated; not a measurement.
{"property": "capture of carriers at a defect's level", "host": "monoclinic HfO₂", "formula": "HfO2", "space_group": "P2_1/c", "defect": "S on a site of O next to Si on a site of Hf", "symbol": "S_O–Si_Hf", "level": "(+2/+1)", "lies_on": "site 2 of O's 2 kinds (3 Hf at a mean 2.08 Å in the crystal)", "method": "Every value is calculated by DFT, and not measured, in our plane-wave PAW DFT code. Each is under its method's name: the screened hybrid HSE06; DD-r²SCAN, which is r²SCAN with a share of 1/ε∞ = 0.22 of unscreened exact exchange; the middle-range hybrid HISS; or plain r²SCAN, whose gap is too narrow. The cell has 144 sites, on r²SCAN's lattice, with one mean-value k-point and smooth cutoffs centred on 510 eV (HSE06 and HISS) and 540 eV (DD-r²SCAN and r²SCAN). Each charge's start came from a search of many sites, shapes and spins in r²SCAN and HSE06, on an earlier build. HSE06 relaxed those starts. To find two states that a downhill path joins, one charge's structure is then given the other charge and relaxed. Each method relaxed both states at those spins, and followed each along the line through the minima, with closed shells kept unpolarised. Lower electronic states were searched for at both minima's structures, and not at the other points. The points take a looser SCF tolerance than the default, which moved a test's energy by under 0.2 meV. Where the carrier leaves its orbital on the defect, the difference of the two curves is extended as a straight line. Levels have Kumagai and Oba's correction (Phys. Rev. B 89, 195205), and count from that method's own band edges. The ions beyond the cell are added, as a second vibration that a point charge displaces, to the relaxation energies, Huang–Rhys factors, light, barriers and cross-sections. Cross-sections follow Alkauskas, Yan and Van de Walle (Phys. Rev. B 90, 075202), on each method's anharmonic curves. All take HSE06's electron–phonon coupling with the bands within 26 meV of the edge, uncorrected for the cell's charge, and a point charge's Sommerfeld factor at HSE06's harmonic mean mass. That analysis is by our own code. There is no spin–orbit coupling, dispersion term, vibrational entropy or narrowing of the gap by vibrations.", "lab_check": {"result": "This kind missed most of the marks that were set before it was compared with measurements. Only its levels passed. The figures are HSE06's, mostly for Si, Ge and GaN, and no gate oxide or silicon nitride was checked.", "levels": "Passed in HSE06 and DD-r²SCAN, and missed in the other two. 55 of 57 were found, and missed by 0.13 eV on average (10% of the gap), and by up to 0.67. DD-r²SCAN's missed by 0.13, HISS's by 0.18 and r²SCAN's by 0.28. Differences within a host missed by 0.14 eV, which is 90% of their mean size, though those over 0.2 eV had the right sign in 93% of pairs. The only three in oxides (Ga₂O₃ and ZnO) were all about 0.4 eV too shallow (34 to 71% of their depth). HSE06's gaps of GaN and AlN are 8% too narrow, and the other hybrids' 5 to 16% too wide. Oxides' gaps may be further off.", "relaxation_energies": "Missed. 20 were too large by 0.17 eV on average (53% of the measured mean), as an offset and not a factor, and the other hybrids' were larger still. In GaN about 0.07 eV of that comes from how the measured ones are defined. Changes within a host were good to 28%, and those over 0.1 eV had the right sign in 96% of pairs. Ten phonon energies were 37% too low, largely as they leave out the ions beyond the cell.", "light": "Missed. All 16 energies were too low, by 0.45 eV on average (17%; DD-r²SCAN's missed by 12% and HISS's by 11%) and by up to 1.3 in ZnO, though changes over 0.2 eV within a host all had the right sign. Ten widths in GaN were within 11% on average, but their order was unreliable.", "cross_sections": "Missed badly. 30 of 44 got a value. The 16 that release under three times their relaxation energy were off by a median factor of 10, and by up to 10⁵. The other 14 were off by a median factor of about 6,000, and by up to 10¹⁰ or more, nearly all too low, as were all 7 at attractive centres.", "barriers": "Missed. The cross-sections' own had a value for only 11, which missed by 0.02 eV on average, or as much as their size. Of the 16 classical barriers on the curves, 8 were under 0.1 eV, and the rest were 0.12 to 2.3 eV. So a high barrier or a small cross-section here doesn't show that the real capture is slow."}, "known_error": "A random sample, of 69 levels of 25 defects, was repeated in HSE06 in a cell about twice as large, at one k-point. In gaps over 2 eV the levels moved by 0.3% of the gap on average, the relaxation energies by 1.5% of their mean and the barriers by 5% of theirs. In narrower gaps those were 1.3%, 7% and 27%, the last mostly in a few cases. Cross-sections typically moved under twofold, but at worst by over 10⁵ (in Ge). By the later, fuller set of those repeats, about one in nine distances between the minima, and one in seven Huang–Rhys factors, moved by 10% or more. Searching 26 crossings in all coordinates changed their barriers by about 20% of their mean, and lowered 5 by over 0.1 eV. In a small cell, VASP's HSE06 repeated 172 sums of the two relaxation energies to 0.3% of their mean in the wider gaps, and to 0.5% in the narrower. In one more it ended in another electronic state, and was 55% higher. A barrier that rests on an extended curve is rough. Searching 61 defects again, with three times the random moves, found a lower state at 7 of their 183 stable charges (4%).", "definitions": "Q is the mass-weighted distance along the straight line from the higher charge's minimum (x = 0) to the lower's (x = 1). A charge's relaxation energy is its energy at the other's structure above its own minimum. Its phonon energy is from the cell's curvature along Q about that minimum, and its Huang–Rhys factor counts the phonons in its relaxation. A barrier on the curves is the least classical energy at which the two states meet, with the carrier at its band's edge. Tunnelling or a crossing off the line can make a real activation energy far lower, and a repulsive centre's field adds to it. Marcus's is (released − λ)²/4λ, for the mean relaxation energy λ, where the two are within twofold. A capture is inverted if it releases more than the final charge's relaxation energy. Light's energies are vertical ones, between the level and that band's edge. They're given where they lie in the gap and both charges keep the carrier on the defect, and don't show that it glows. A width is at half height, for a Gaussian. It takes one vibration along the line for all those in the cell, and so is narrower than they would give wherever soft and stiff ones both take part. A cross-section is for direct capture by many phonons alone, into one final structure, and is the coefficient over √(3kT/m), with the density-of-states mass. It leaves out capture through excited or hydrogen-like states, other vibrations, Auger capture and light, so a real one can be far larger. The carrier is taken to be in its band, though many oxides trap holes by themselves. A host's atom between the sites, with an empty site beside it, has sometimes just swung aside by about 1 Å, with its bonds whole. A small v is a vacancy.", "notes_with_values_in_HSE06_unless_they_name_another_method": ["In this host HSE06 traps a hole with no defect, about 0.11 eV from its band's edge. So a defect binds one only by as much as its level is deeper than that.", "Some of these results are doubtful; see the notes after them."], "band_gap_eV": {"HSE06": 5.72, "DD-r²SCAN": 6.58, "HISS": 6.58, "r²SCAN": 4.59}, "level_above_valence_band_eV": {"HSE06": 2.81, "DD-r²SCAN": 3.19, "HISS": 3.49, "r²SCAN": 1.84}, "distance_between_the_minima_u½Å": {"HSE06": 5.22, "DD-r²SCAN": 3.91, "HISS": 3.9, "r²SCAN": 5.46}, "longest_move_of_an_atom_Å": {"HSE06": 0.63, "DD-r²SCAN": 0.51, "HISS": 0.5, "r²SCAN": 0.65}, "part_of_each_relaxation_energy_from_ions_beyond_the_cell_eV": 0.28, "states": [{"charge": 2, "net_spin_μB": 0, "structure_in_HSE06": "One Si lies 0.89 Å from a 7-fold site of Hf, with 3 O at 1.61 to 1.64 Å and 1 S at 2.13 Å. One S lies between the sites, with 1 O at 1.66 Å, 1 Si at 2.13 Å and 4 Hf at 2.91 to 3.04 Å. A 3-fold site of O is empty, 2.71 Å from the Si and 1.07 Å from the S. Those two atoms are 2.13 Å apart.", "relaxation_energy_eV": {"HSE06": 2.62, "DD-r²SCAN": 2.53, "HISS": 2.77, "r²SCAN": 2.16}, "phonon_energy_meV": {"HSE06": 36, "DD-r²SCAN": 47, "HISS": 48, "r²SCAN": 35}, "Huang_Rhys_factor": {"HSE06": 68.0, "DD-r²SCAN": 52.0, "HISS": 55.0, "r²SCAN": 57.0}}, {"charge": 1, "net_spin_μB": 1, "structure_in_HSE06": "One Si lies 0.72 Å from a 7-fold site of Hf, with 4 O at 1.63 to 1.99 Å and 1 S at 2.16 Å. One S lies 0.75 Å from a 3-fold site of O, with 1 Si at 2.16 Å, 4 O at 2.26 to 2.91 Å and 4 Hf at 2.68 to 3.07 Å. Those two atoms are 2.16 Å apart.", "relaxation_energy_eV": {"HSE06": 2.37, "DD-r²SCAN": 2.44, "HISS": 2.48, "r²SCAN": 2.31}, "phonon_energy_meV": {"HSE06": 28, "DD-r²SCAN": 33, "HISS": 34, "r²SCAN": 26}, "Huang_Rhys_factor": {"HSE06": 79.0, "DD-r²SCAN": 69.0, "HISS": 68.0, "r²SCAN": 83.0}}], "electron_capture": {"reaction": "S_O–Si_Hf(+2) + e⁻ → S_O–Si_Hf(+1)", "centre": "attractive", "energy_released_eV": {"HSE06": 2.91, "DD-r²SCAN": 3.4, "HISS": 3.08, "r²SCAN": 2.74}, "barrier_rests_on_an_extended_curve_in": "HSE06, DD-r²SCAN, HISS and r²SCAN", "barrier_on_the_curves_eV": {"HSE06": 0.06, "HISS": 0.07, "r²SCAN": 0.04}, "Marcus's_barrier_eV": {"HSE06": 0.02, "DD-r²SCAN": 0.08, "HISS": 0.02, "r²SCAN": 0.03}, "emitted_light_eV": {"HSE06": 0.54, "DD-r²SCAN": 0.95, "HISS": 0.61, "r²SCAN": 0.43}, "its_width_at_0_K_eV": {"DD-r²SCAN": 0.65}, "absorbed_light_that_frees_the_carrier_eV": {"HSE06": 5.53, "DD-r²SCAN": 5.92, "HISS": 5.85}, "doubts_on_the_cross_section": "An attractive centre often captures much faster through its hydrogen-like states.", "direct_multiphonon_cross_section_at_300_K_cm²": {"HSE06": 1.4e-16, "HISS": 6.3e-17, "r²SCAN": 2.5e-16}, "its_range_among_the_hybrids_in_decades": 0.3, "in_HSE06": {"coupling_eV_per_u½Å": 0.0007, "coupling_taken_at": "S_O–Si_Hf(+1)", "Sommerfeld_factor_at_300_K": 21.0, "coefficient_at_300_K_cm³_per_s": 1.3e-09, "cross_section_cm²": {"150 K": 1.9e-16, "450 K": 1.2e-16}, "its_activation_energy_near_300_K_eV": -0.01}}, "hole_capture": {"reaction": "S_O–Si_Hf(+1) + h⁺ → S_O–Si_Hf(+2)", "centre": "repulsive", "energy_released_eV": {"HSE06": 2.81, "DD-r²SCAN": 3.19, "HISS": 3.49, "r²SCAN": 1.84}, "barrier_on_the_curves_eV": {"HSE06": 0.01, "DD-r²SCAN": 0.09, "HISS": 0.08, "r²SCAN": 0.03}, "Marcus's_barrier_eV": {"HSE06": 0.01, "DD-r²SCAN": 0.05, "HISS": 0.07, "r²SCAN": 0.02}, "emitted_light_eV": {"HSE06": 0.19, "DD-r²SCAN": 0.66, "HISS": 0.72}, "absorbed_light_that_frees_the_carrier_eV": {"HSE06": 5.18, "DD-r²SCAN": 5.63, "HISS": 5.97, "r²SCAN": 4.16}, "direct_multiphonon_cross_section_at_300_K_cm²": {"HSE06": 6.3e-17, "HISS": 4.1e-18, "r²SCAN": 3.5e-17}, "its_range_among_the_hybrids_in_decades": 1.2, "in_HSE06": {"coupling_eV_per_u½Å": 0.024, "coupling_taken_at": "S_O–Si_Hf(+2)", "Sommerfeld_factor_at_300_K": 0.0014, "coefficient_at_300_K_cm³_per_s": 4.2e-10, "cross_section_cm²": {"150 K": 8.9e-18, "450 K": 1.5e-16}, "its_activation_energy_near_300_K_eV": 0.06}}, "agreement_between_methods": {"the_level_lies": {"in the gap's lower half": "HSE06, DD-r²SCAN and r²SCAN", "in the gap's upper half": "HISS"}, "the_lower_barrier_on_the_curves_is": {"the hole's": "HSE06 and DD-r²SCAN", "neither, within 0.05 eV or both too high": "HISS and r²SCAN"}, "the_electron's_capture_is": {"inverted": "HSE06, DD-r²SCAN, HISS and r²SCAN"}, "the_hole's_capture_is": {"inverted": "HSE06, DD-r²SCAN and HISS", "not inverted": "r²SCAN"}, "range_of_λ_among_the_hybrids_as_percent_of_its_mean": 5}, "atoms_in_HSE06": {"orbital_that_takes_the_carrier": "By Löwdin's projections at x = 0.5 and one k-point, which can make like atoms differ, it has 42% on S1 (mostly p), 25% on O4 (mostly p), 9% on Hf2 (mostly d) and 7% on O6 (mostly p), and 1% on the half of the atoms that is furthest from the defect.", "bonds_and_near_distances_that_change_most_Å_from_+2_to_+1": ["O4–Si1 2.609 → 1.994", "O4–S1 1.662 → 2.257", "Hf2–S1 3.044 → 2.716", "Hf1–S1 2.913 → 2.676", "Hf3–S1 3.365 → 3.572", "Hf4–O2 2.306 → 2.452"], "columns": "atom | place at x = 0, in Å from the defect's middle | move to x = 1, in Å | moments at x = 0 and 1, in μB | Bader charges likewise", "nearest_atoms": ["Si1 | -0.49 -1.49 0.22 | 0.01 0.22 0.24 | 0.00 0.01 | 3.20 3.21", "S1 | -0.07 0.59 0.29 | 0.12 0.18 -0.28 | 0.00 0.44 | -0.20 -0.91", "O1 | 1.02 -1.91 0.58 | 0.01 0.01 0.00 | 0.00 0.00 | -1.55 -1.54", "O2 | -1.17 -2.09 -1.13 | 0.01 0.15 0.15 | 0.00 0.00 | -1.58 -1.55", "O3 | -1.52 -2.05 1.36 | -0.07 -0.06 0.04 | 0.00 0.00 | -1.57 -1.55", "O4 | 0.33 0.34 1.89 | -0.30 -0.53 0.17 | 0.00 0.29 | -1.28 -1.27", "Hf1 | 2.41 2.03 -0.22 | -0.01 0.00 0.01 | 0.00 0.02 | 2.72 2.71", "Hf2 | -0.25 1.62 -2.57 | 0.00 -0.01 0.01 | 0.00 0.07 | 2.73 2.71", "O5 | 1.50 2.56 -2.02 | 0.01 0.02 -0.03 | 0.00 0.01 | -1.38 -1.37", "O6 | -1.70 0.54 -1.58 | -0.16 0.08 -0.10 | 0.00 0.08 | -1.35 -1.33", "O7 | -2.46 0.67 1.45 | 0.03 -0.07 -0.11 | 0.00 0.00 | -1.36 -1.37", "O8 | 0.96 0.06 -3.08 | 0.00 0.00 -0.02 | 0.00 0.00 | -1.37 -1.36", "O9 | 1.09 3.39 0.51 | 0.05 0.10 -0.05 | 0.00 0.01 | -1.35 -1.35", "Hf3 | 1.95 -1.07 2.41 | -0.04 -0.02 0.01 | 0.00 0.01 | 2.78 2.77", "Hf4 | -0.15 -3.68 -2.44 | 0.00 0.03 0.04 | 0.00 0.00 | 2.77 2.77"]}, "curves_in_HSE06": {"columns": "x | Q in u½Å | the cell's energy in eV above its own minimum, of S_O–Si_Hf(+2) | of S_O–Si_Hf(+1). Brackets mark a point that the curve leaves out, as one charge's electrons are changing their state there or before it, and a dash one that wasn't obtained.", "points": ["-0.74 | -3.88 | 2.560 | –", "-0.54 | -2.82 | 1.387 | –", "-0.36 | -1.87 | 0.607 | –", "-0.19 | -0.99 | 0.168 | (2.845)", "0.00 | 0.00 | 0.000 | 2.083", "0.17 | 0.87 | 0.112 | 1.461", "0.33 | 1.74 | 0.407 | 0.955", "0.50 | 2.61 | 0.827 | 0.555", "0.67 | 3.48 | 1.316 | 0.256", "0.83 | 4.35 | 1.829 | 0.067", "1.00 | 5.22 | 2.341 | 0.000", "1.24 | 6.49 | 3.084 | 0.156", "1.48 | 7.70 | (3.838) | 0.617", "1.70 | 8.89 | (4.767) | 1.444", "1.91 | 9.98 | – | 2.645"]}, "host_crystal": {"primitive_cell_Å": ["5.1136 0.0000 -0.0068", "0.0000 5.1816 0.0000", "-0.8647 0.0000 5.2237"], "supercell_matrix": [[-1, 2, -1], [1, 2, 1], [2, -1, -1]], "nearest_image_Å": 12.4, "means_over_directions_in_r²SCAN": {"optical_permittivity": 4.55, "static_permittivity": 17.6, "mean_longitudinal_optical_phonon_meV": 83}, "masses_of_one_band_and_valley_in_HSE06": {"electron": {"density_of_states": 1.6, "harmonic_mean": 1.3}, "hole": {"density_of_states": 3.1, "harmonic_mean": 2.7}}}, "notes_on_the_results": {"notes_with_values_in_HSE06_unless_they_name_another_method": ["In S_O–Si_Hf(+2), S has left its site.", "S_O–Si_Hf(+2) is never the lowest charge (a negative U), by at least 0.15 eV: +4 and 0 are equal at 2.14 eV from the valence band's edge, though their lowest states and its own aren't all on one kind of site.", "At the other charge's structure S_O–Si_Hf(+2) has a lower electronic state than the one whose values are given: by 0.07 eV in HSE06 (net spin 0 μB), 0.09 eV in DD-r²SCAN (net spin 0 μB) and 0.06 eV in HISS (net spin 0 μB).", "This S_O–Si_Hf(+1) lies 0.06 eV above the lowest that was found at that charge, which lies on site 1 of O's 2 kinds (4 Hf at a mean 2.20 Å in the crystal). The level between the two charges' lowest states, which needs a change of site, is at 2.75 eV from the valence band's edge.", "S_O–Si_Hf(+1) is never the lowest charge (a negative U), by at least 0.76 eV: +4 and 0 are equal at 2.14 eV from the valence band's edge, though their lowest states and its own aren't all on one kind of site.", "In HSE06 and r²SCAN an atom moves by over 0.6 Å, so one straight vibration describes the change only roughly.", "In DD-r²SCAN an atom ended over 0.25 Å from its start, so the values are for another structure than HSE06's."]}, "run_times": ["HSE06 relaxation and search for lower electronic states in our DFT code, 4 runs (144 atoms): 31 to 56 s each on one H100.", "HSE06 in our DFT code: both charges' relaxations, the points of both curves, and the searches for lower electronic states (144 atoms): 282 s on one H100.", "HSE06 relaxation of the perfect supercell, and band edges in the primitive cell, in our DFT code (144 atoms): 19 s on one H200.", "HSE06 electron–phonon couplings with the band edges in our DFT code (144 atoms): 162 s on one H100.", "DD-r²SCAN in our DFT code: both charges' relaxations, the points of both curves, and the searches for lower electronic states (144 atoms): 319 s on one H100.", "DD-r²SCAN relaxation of the perfect supercell, and band edges in the primitive cell, in our DFT code (144 atoms): 17 s on one H200.", "HISS in our DFT code: both charges' relaxations, the points of both curves, and the searches for lower electronic states (144 atoms): 321 s on one H100.", "HISS relaxation of the perfect supercell, and band edges in the primitive cell, in our DFT code (144 atoms): 49 s on one H200.", "r²SCAN in our DFT code: both charges' relaxations, the points of both curves, and the searches for lower electronic states (144 atoms): 1,809 s on 32 vCPUs (AMD EPYC 9755).", "r²SCAN relaxation of the perfect supercell, and band edges in the primitive cell, in our DFT code (144 atoms): 20 s on 32 vCPUs (AMD EPYC)."]}